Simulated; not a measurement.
{"formula": "K3GdF6", "space_group": "P2_1/c", "property": "the optical frequencies, with the atoms that move in each", "method": {"name": "lattice dynamics at Γ, starting from the crystal as relaxed in optB86b-vdW", "program": "VASP 6.6.1", "run_in": "optB86b-vdW", "as_run": ["VASP calculated the vibrations at Γ from displacements in optB86b-vdW, for the relaxed crystal, in its magnetic order."], "in_general": "The harmonic frequencies at the zone centre of the primitive cell are calculated in the ground state's own method and magnetic order, for a metal or an insulator. They leave out the longitudinal shift, anharmonicity and the rest of the zone, so they can't show that a crystal is stable. Against 15 or more crystals' measurements, r²SCAN's and HSE06's highest frequency was typically 2 or 3% off, more if soft. Our DFT code gives the force constants, or VASP the forces on displaced atoms, from which our own scripts take them. The scripts impose the crystal's symmetry and the acoustic sum rule, and find the modes."}, "notes": ["VASP calculated the vibrations at Γ from displacements in optB86b-vdW, for the relaxed crystal, in its magnetic order."], "values": {"lowest_optical_vibration_at_Γ_in_cm⁻¹": 30, "highest_vibration_at_Γ_without_the_longitudinal_shift_in_cm⁻¹": 451}, "structure": {"cell": {"a": 6.331, "b": 6.619, "c": 10.89, "beta": 124.2}, "sites": [["K", "2a", 0, 0, 0], ["K", "4e", 0.2237, 0.0581, 0.7445], ["Gd", "2d", 0.5, 0, 0.5], ["F", "4e", 0.1618, 0.1798, 0.4449], ["F", "4e", 0.251, 0.7265, 0.4231], ["F", "4e", 0.398, 0.0636, 0.2721]], "relaxed_in": "optB86b-vdW", "starting_structure": "a calculated one from the Materials Project"}, "notes_on_the_results": {"notes": ["Optical vibrations at Γ in cm⁻¹, each with the element that has the largest share of its kinetic energy: 30 (45% F), 40 (48% F), 56 (78% F), 60 (58% F), 62 (58% Gd), 70 (85% F), 72 (36% F), 74 (61% K), 86 (64% F), 88 (58% K), 100 (56% F), 101 (62% F), 102 (86% K), 102 (72% K), 104 (51% F), 106 (57% K), 117 (55% F), 118 (52% K), 124 (52% K), 130 (56% K), 131 (69% F), 132 (40% F), 143 (44% K), 145 (56% K), 146 (78% K), 150 (57% K), 152 (51% K), 155 (53% K), 156 (61% F), 164 (50% K), 169 (52% F), 173 (74% K), 184 (70% F), 185 (72% F), 193 (85% F), 199 (48% K), 204 (55% F), 205 (99% F), 211 (75% F), 211 (87% F), 213 (99% F), 213 (52% F), 219 (90% F), 231 (72% F), 234 (99% F), 339 (86% F), 343 (85% F), 344 (85% F), 351 (100% F), 357 (83% F), 360 (100% F), 360 (100% F), 363 (84% F), 371 (82% F), 385 (99% F), 447 (100% F), 451 (100% F). In a polar crystal these are the transverse frequencies.", "Each element's frequency in cm⁻¹, if one of its atoms moved in every primitive cell, all in step, with the other atoms held, as a root mean square over sites and directions: K 137, Gd 168 and F 246. The root mean square of all the frequencies at Γ, with the three acoustic ones as zero, is 212 cm⁻¹."]}, "run_times": {"this_calculation": ["VASP, optB86b-vdW forces in one displaced cell for Γ phonons, 30 runs (20 atoms, 24 k-points, spin-polarised): 6.6 to 14 min each on 16 vCPUs, summing to 4.9 h."]}}